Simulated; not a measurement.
{"formula": "La3RhIn5", "space_group": "P-62m", "property": "relaxed structure and formation energy", "method": {"name": "r²SCAN", "program": "dft", "known_error": "On alloys and other crystals with few anions or none in our tests, it missed measured formation enthalpies by 0.05 eV per atom and volumes by 1.5% on average. Its competing phases and elements may have used any of our builds. Put on one zero, their energies agreed within 0.13 meV per atom in nine of ten, but about one magnetic run in fifty ended in another state."}, "notes": ["A learned potential took the relaxation's first steps, and DFT finished it. No distortion of lower symmetry was looked for, except any that an order of spins or orbitals brings, so the crystal may be unstable against one.", "The hull is built from a list of measured and predicted phases of these elements, in the same method. Most of those were relaxed by a learned potential and then loosely by DFT, which in a few left the potential's cell as it was.", "In our tests the cohesive energies of 22 transition metals missed by 0.4 eV per atom on average, and a compound carries its elements' errors in proportion.", "The states at the Fermi level are averaged over about 0.1 eV.", "A label such as In1 counts that element's sites, in the structure's order.", "The formation energy is relative to double hcp La, fcc Rh and tetragonal In.", "Our list of phases has no other structure of this formula, so none was compared."], "values": {"formation_energy_eV_per_atom": -0.736, "energy_above_hull_meV_per_atom": 0, "cohesive_energy_eV_per_atom": 3.98, "band_gap_eV": 0.0, "states_at_fermi_level_per_eV_per_atom": 0.47, "unenhanced_sommerfeld_coefficient_mJ_per_K2_per_mol_of_atoms": 1.1, "density_g_per_cm3": 7.53, "volume_Å3_per_atom": 26.81, "magnetic_order": "none", "dimensions_of_bonding": 3, "is_polar": false, "nearest_neighbours_Å": {"La–Rh": 2.96, "Rh–In": 2.97, "In–In": 3.01}, "neighbours": {"La": "1 Rh at 2.96 Å and 10 In (4 at 3.36, 4 at 3.51 and 2 at 3.76 Å)", "Rh": "3 La at 2.96 Å and 6 In at 2.97 Å", "In1": "3 In at 3.01 Å and 6 La at 3.36 Å", "In2": "2 Rh at 2.97 Å, 4 In (2 at 3.01 and 2 at 3.08 Å) and 6 La (4 at 3.51 and 2 at 3.76 Å) [distorted cuboctahedron]"}, "lowest_mixture_of_other_formulas": [{"formula": "La3In5", "space_group": "Cmcm", "share_of_atoms": 0.593, "formation_energy_eV_per_atom": -0.686, "structure_is_by_analogy": true}, {"formula": "LaRhIn2", "space_group": "Cmcm", "share_of_atoms": 0.296, "formation_energy_eV_per_atom": -0.772, "structure_is_from": "the Materials Project"}, {"formula": "LaRhIn", "space_group": "Pnma", "share_of_atoms": 0.111, "formation_energy_eV_per_atom": -0.824, "structure_is_by_analogy": true}], "energy_above_that_mixture_meV_per_atom": -8}, "structure": {"cell": {"a": 7.645, "c": 4.766}, "sites": [["La", "3f", 0.3867, 0, 0], ["Rh", "1a", 0, 0, 0], ["In", "2d", "1/3", "2/3", 0.5], ["In", "3g", 0.7676, 0, 0.5]], "relaxed_in": "r²SCAN", "before_relaxation": {"source": "a calculated one from the Alexandria database", "space_group": "P-62m", "cell": {"a": 7.676, "c": 4.762}, "sites": [["La", "3f", 0.3882, 0, 0], ["Rh", "1a", 0, 0, 0], ["In", "2d", "1/3", "2/3", 0.5], ["In", "3g", 0.7669, 0, 0.5]]}}, "notes_on_the_results": {"notes": ["The relaxed crystal is itself among the listed phases, one from Alexandria.", "No lower state came from starting with parallel spins."]}, "run_times": {"relaxation_and_ground_state": ["The learned potential PET-MAD, first guess at the structure, which DFT may not use (9 atoms): 14 s on 4 vCPUs (AMD EPYC).", "r²SCAN single point, 5 runs (9 atoms): from 17 s (200 k-points, light settings) to 31 s (539 k-points) on 4 vCPUs (AMD EPYC), summing to 1.9 min.", "r²SCAN relaxation (9 atoms, 200 k-points, 5 steps): 27 s on 4 vCPUs (AMD EPYC).", "r²SCAN single point with band energies (9 atoms, 200 k-points, bands at 108 k-points): 12 s on 16 vCPUs (AMD EPYC).", "Together these used 13 vCPU-minutes."]}}